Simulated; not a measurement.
{"formula": "RhPt5", "space_group": "C2/m", "property": "electric field gradients and quadrupole couplings", "method": {"name": "r²SCAN", "program": "our DFT code", "known_error": "In our tests on 74 crystals, none a known magnet or with a U, 83 quadrupole couplings lay typically 10% from the measured ones, but small ones can be far off, and in four salts with nearly degenerate d orbitals Fe's Mössbauer splittings were mostly 1.6 to 3 times too large."}, "notes": ["The gradients are for atoms at rest. Vzz is the tensor's principal value of largest size. A site's number counts its element's sites in the structure's order. The gradients are calculated with harder PAW data than usual, which can change the gradients at elements other than Pt by about a tenth.", "Spin–orbit coupling is left out, which can move the gradients at and beside Pt. In our tests it moved some heavy elements' by next to nothing, and Bi's in Bi₂Se₃ by over half.", "The gradients are those of the magnetic state, whose order, uneven filling of the orbitals or slight distortion can give a site a gradient or an asymmetry that the structure's symmetry forbids. Where it makes a site's atoms differ, the largest is given.", "The remaining notes are on the crystal's structure and ground state.", "The magnetic orders were compared without spin–orbit coupling, which is strong on Rh, and can change which is lowest.", "r²SCAN can give a metal moments that are too large, or that the real one lacks, and can choose the wrong order."], "caution": "Some of these results are doubtful; see the notes after them.", "structure": {"cell": {"a": 12.139, "b": 2.771, "c": 5.542, "beta": 103.21}, "sites": [["Rh", "2a", 0, 0, 0], ["Pt", "2c", 0, 0, 0.5], ["Pt", "4i", 0.3356, 0, 0.6698], ["Pt", "4i", 0.3349, 0, 0.1658]], "relaxed_in": "r²SCAN", "starting_structure": "a calculated one from the Alexandria database"}, "values": {"sites": {"Rh": {"Vzz_1e21_V_per_m2": 1.04, "asymmetry": 0.67}}}, "ground_state": {"method": "r²SCAN", "program": "our DFT code", "energy_above_hull_meV_per_atom": 7, "magnetic_order": "ferromagnetic"}, "notes_on_the_results": {"notes": ["At Pt1, a coarser mesh of k-points changes the gradient by 6%.", "At Pt3, a coarser mesh of k-points changes the gradient by 9%.", "By Löwdin's projections, Pt1's d orbitals hold 8.91 electrons, and dxy + dx²−y² − (dxz + dyz)/2 − dz² is +0.01, with z along the axis of Vzz; Pt2's d orbitals hold 8.93 electrons, and dxy + dx²−y² − (dxz + dyz)/2 − dz² is 0.00, with z along the axis of Vzz; Pt3's d orbitals hold 8.92 electrons, and dxy + dx²−y² − (dxz + dyz)/2 − dz² is +0.01, with z along the axis of Vzz. These counts move charge from anions to cations, so they compare only between sites with like neighbours, and to about 0.03 electron. A positive imbalance makes Vzz more positive, but uneven p orbitals, which aren't counted, often outweigh it.", "The gradient at Pt1, Pt2 and Pt3 is what is left of large parts that cancel. In our repeats of gradients over 0.3 × 10²¹ V/m² that passed our other checks, our DFT code's and VASP's sizes differed by over a quarter at 3 of 36 sites of Pd and 12 of 55 of Pt.", "At Rh, a coarser mesh of k-points may change the gradient by up to a quarter, or by 0.04 × 10²¹ V/m² where it is small.", "Where the asymmetry is near 1, Vzz's sign and axis say little."]}, "run_times": {"this_property": ["Our DFT code, r²SCAN single point with electric field gradients, 2 runs (6 atoms, spin-polarised, 800 eV cutoff): 3.3 min (4,500 k-points) and 3.6 min (2,304 k-points) on 16 vCPUs.", "Our DFT code, r²SCAN single point (6 atoms, 972 k-points, spin-polarised): 34 s on 16 vCPUs (AMD EPYC).", "Together these used 2.0 vCPU-hours."]}}